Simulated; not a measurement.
{"property": "adsorption energy", "adsorbate": "GeH4", "adsorbate_name": "germane", "adsorbate_formula": "H4Ge", "surface": "bare rutile SnO₂(110)", "series": ["Adsorption of the hydrides of Ge, As, Se and Br on bare rutile SnO₂(110), changing the element", "Adsorption of the compounds MH4 on bare rutile SnO₂(110), changing the central atom M", "Adsorption of GeH4 on bare oxides, changing the oxide", "Adsorption of GeH4 on rutile SnO₂(110), changing how the surface is ended"], "definition": "The energy of the slab with one adsorbate, less those of the relaxed clean slab and the free adsorbate, so that a negative one means binding. It has no zero-point, thermal or spin–orbit term.", "method": "Plane-wave PAW DFT, with a dipole correction and Gaussian smearing of 0.01 eV, extrapolated to none. r²SCAN+rVV10 relaxed the slabs at a cutoff of 570 eV with the Γ point. rev-vdW-DF2, RPBE-D3, HSE06-D3 and ωB97M-V are self-consistent single points on those structures, at 510 eV (570 for ωB97M-V). D3 is the dftd3 library's, with zero damping for RPBE and Becke–Johnson damping for HSE06. The free adsorbate is in a box, at Γ. The DFT code's cutoffs are the middle of a smooth edge, and its single points have its search for lower electronic states. The slab's runs have no spin, and that with the adsorbate was tested for a magnetic state.", "slab": "The slab was cut from the bulk crystal, with 4 trilayers, of which the lowest 2 are held. Its back is bare and relaxed. Its cell has 96 O and 48 Sn, and one adsorbate on one side, which is 0.78 per nm².", "search": "The learned potential PET-MAD with D3 proposed poses from 80 starts and 48 further moves, and a second search proposed other sites for a product. DFT took a few steps in 13 trials, and went on to relax 5. The search was for the whole molecule, and didn't look for its reactions, whose products may lie much lower. Starts were put in contact, so a barrier may lie between the gas and a structure here.", "known_errors": "Against 25 measured energies of small molecules on bare MgO, TiO₂ and ZnO, r²SCAN+rVV10 passed our check. It missed them by 0.12 eV on average (20% of their mean), always binding too strongly, and changes between like cases by 0.08 eV (23%). The other methods' errors in the energies were 9% in rev-vdW-DF2, 17% in RPBE-D3, 24% in HSE06-D3 and 19% in ωB97M-V. None of those adsorbates had Ge, so this case counts as unchecked. In 76 adsorptions of molecules on silicon and, less often, its oxide and nitride, mostly weak ones, the mean differences from our values corrected to CCSD(T) were 8% (0.05 eV) for r²SCAN+rVV10, 10% for rev-vdW-DF2, 12% for ωB97M-V, 15% for RPBE-D3 and 17% for HSE06-D3. In 70 random cases, two searches that were at least as thorough as this one differed by over 0.05 eV in five (by up to 1.2 eV, or about 50%), and in a sixth only one of them found a minimum with the molecule whole. So a lower structure is missed in a few per cent or more. In 25 cases, 1.3 to 2 times the area moved the energy by 0.02 eV on average (1%), and 0.19 at most. In 27 cases on nine crystalline faces, a slab half as thick again moved it by 0.01 eV on average (1%) and 0.08 at most, but on rutile TiO₂(110) the thickness moved it by up to 0.3 eV (12%).", "notes": ["Binding on this face changes with the number of layers. On the bare slab, split water is bound about 0.1 eV (6%) more weakly than with five or six."], "doubts": ["Some of these results are doubtful; see the notes after them."], "adsorption_energy_eV": {"r²SCAN+rVV10": -0.66, "rev-vdW-DF2": -0.53, "RPBE-D3": -0.46, "HSE06-D3": -0.72, "ωB97M-V": -0.68}, "agreement": "The 5 functionals agree on the sign. They span 0.26 eV, or 39% of r²SCAN+rVV10's value.", "lower_product_from_another_start": {"about": "So in r²SCAN+rVV10 the whole adsorbate is at best metastable. The barrier to this wasn't calculated and may be high, and other products may lie lower.", "mesh": "This state may have a partly filled band, so it and the clean slab also had single points with a Γ-centred 3×3 mesh. Those raise its energy in r²SCAN+rVV10 by 0.89 eV (27% of the first value), and give the values here. A rise from filling a band belongs to this coverage, and would be smaller for a more dilute adsorbate.", "binding": "It is split into GeH3 (bonded to the surface's O) and H (bonded to the surface's O). Within the adsorbate 1 Ge–H bond opened.", "energy_from_the_same_zero_eV": {"r²SCAN+rVV10": -2.38, "rev-vdW-DF2": -2.74, "RPBE-D3": -2.37, "HSE06-D3": null, "ωB97M-V": null}, "why_null": {"HSE06-D3": "It was run only on the first mesh, which is too coarse for this state.", "ωB97M-V": "This state may have a partly filled band, which a hybrid with full exchange at long range doesn't suit."}, "the_same_on_the_first_mesh_which_is_too_coarse_eV": {"r²SCAN+rVV10": -3.27, "rev-vdW-DF2": -3.63, "RPBE-D3": -3.26, "HSE06-D3": -3.22, "ωB97M-V": null}}, "log10_of_the_desorption_rate_per_s": {"about": "Only an estimate, which takes the binding energy for the barrier. Its prefactor of 1e15 per second is assumed, and could be off by two or three powers of ten. Each 0.1 eV of error in the energy is about another, and r²SCAN+rVV10 mostly binds too strongly, so the true rate is probably higher, and may lie outside the range. A reaction may come first.", "150 °C": {"r²SCAN+rVV10": 7, "range_over_the_functionals": [6, 10]}, "300 °C": {"r²SCAN+rVV10": 9, "range_over_the_functionals": [9, 11]}}, "in_r²SCAN+rVV10": {"geometry": {"about": "A bond here is a distance within 0.4 Å of the sum of two covalent radii, or 0.3 Å with H, and a partial one within about 0.7 Å.", "binding": "Its H is near enough to the surface's Sn for a long or partial bond.", "bonds_to_the_surface": {"adsorbate H (which had bonds to 1 Ge) to surface Sn (which had bonds to 5 O)": {"ang": [2.06], "bond_index_ICOBI": [0.19]}}, "height_of_its_lowest_Ge_over_the_outermost_O_ang": 1.92, "its_most_changed_bonds_free_and_adsorbed_ang": {"Ge–H": [[1.519, 1.581], [1.519, 1.51], [1.519, 1.511], [1.52, 1.521]]}, "largest_move_in_the_slab_but_for_H_ang": {"O": 0.08}, "shortest_distance_to_its_periodic_images_ang": 9.59}, "parts_of_the_energy_eV": {"straining_the_slab": 0.08, "straining_the_adsorbate": 0.1, "joining_the_two_in_those_shapes": -0.84}, "rVV10's_term_within_the_whole_eV": -0.21, "bader_charges_e": {"net_on_the_adsorbate's_atoms": 0.12, "at_its_closest_bonds_before_and_after": {"adsorbate H (which had bonds to 1 Ge)": [-0.33, -0.42], "surface Sn (which had bonds to 5 O)": [2.53, 2.52]}}, "dipole_of_the_free_adsorbate_debye": 0.0, "shift_of_the_vacuum_level_on_adsorption_eV": -0.63, "vibrations": {"about": "Harmonic and unscaled. The slab is fixed. Modes against the surface are rough, and those under 100 cm⁻¹ aren't listed.", "free_per_cm": [2177, 2176, 2176, 2163, 942, 941, 822, 820, 820], "adsorbed_per_cm": [2229, 2209, 2168, 1952, 902, 891, 827, 809, 760, 334, 283, 205], "change_of_zero_point_energy_on_adsorption_eV": 0.04}, "structure": {"about": "In Å, from the slab's nearest atom, with z along the outward normal.", "cell_ang": [[11.709, 0.0, 0.0], [4.018, 10.997, 0.0], [0.0, 0.0, 30.0]], "adsorbate": ["Ge -0.41 0.71 3.42", "H -1.92 0.65 3.49", "H 0.20 2.09 3.36", "H -0.02 0.01 2.06", "H 0.28 -0.21 4.41"], "nearest_atoms_of_the_slab": ["Sn 0.00 0.00 0.00", "O -0.61 -1.96 0.20", "O 2.05 -0.10 0.20", "O -2.05 0.09 0.15", "O 0.62 1.96 0.15", "O -1.87 2.68 1.49", "O 0.71 4.56 1.50", "O -4.53 0.91 1.50", "O 1.91 -2.73 1.50", "Sn -0.60 3.66 0.31", "Sn -3.23 1.82 0.31", "Sn -2.62 -1.85 -0.09", "Sn 2.63 1.83 -0.09"]}}, "orbital_levels_from_the_vacuum_eV": {"about": "A thin slab's edges differ from a thick crystal's, and may be those of either face. An empty level within 1.2 eV of the vacuum is left out.", "r²SCAN+rVV10": {"clean_slab_over_the_whole_zone": {"highest_filled": -7.83, "lowest_empty": -6.4}, "free_adsorbate": {"highest_filled": -8.66}, "with_the_adsorbate_on_the_mesh": {"highest_filled": -7.23, "lowest_empty": -5.75, "shares_of_those_on_the_adsorbate": [0.0, 0.01]}}, "HSE06": {"clean_slab_over_the_whole_zone": {"highest_filled": -8.64, "lowest_empty": -6.22}, "free_adsorbate": {"highest_filled": -9.25}, "with_the_adsorbate_on_the_mesh": {"highest_filled": -8.03, "lowest_empty": -5.56, "shares_of_those_on_the_adsorbate": [0.0, 0.01]}}}, "notes_on_the_results": {"doubts": ["In the product from another start the highest filled level lies on the slab, and in HSE06 is 1.8 eV above that of the clean one, when both are counted from the vacuum on the slab's far side. That is close to the clean one's gap on the relaxations' mesh (2.4 eV), given that a transfer of charge also shifts the bands. So electrons have probably gone into the slab's conduction band. That energy may then depend more than usual on the coverage and the functional, and a self-trapped state, which could be lower, wasn't searched for."]}, "runs_below": "They are those on the slab with its adsorbate, and any that ran out of memory. The references' had like inputs, and are left out with their warnings. The first steps were stopped after six on purpose, which the DFT code can call a failure.", "run_times": ["search for poses with the learned potential PET-MAD-S 1.6.0 and D3 (149 atoms): 1,536 s on 16 vCPUs (AMD EPYC).", "r²SCAN+rVV10 first steps from several poses in the DFT code, 4 runs (149 atoms): 150 to 754 s each on 8 vCPUs (AMD EPYC, Intel Xeon).", "r²SCAN+rVV10 relaxation, 4 runs (149 atoms): 38 to 275 s each on 8 vCPUs (AMD EPYC, Intel Xeon).", "relaxations with a learned potential, and not DFT (149 atoms): 19 s on one shared H100.", "r²SCAN+rVV10 forces at displaced structures, for vibrations, in the DFT code (149 atoms): 2,131 s on 8 vCPUs (Intel Xeon).", "r²SCAN+rVV10 single point, 3 runs (149 atoms): 120 to 597 s each on 8 vCPUs (AMD EPYC, Intel Xeon).", "rev-vdW-DF2 and RPBE single points, 2 runs (149 atoms): 64 to 196 s each on 8 vCPUs (Intel Xeon).", "HSE06 single point, 2 runs (149 atoms): 381 to 2,356 s each on 8 vCPUs (AMD EPYC, Intel Xeon).", "run in the DFT code that needed more memory, 2 runs: 524 to 4,106 s each on 8 vCPUs (AMD EPYC, Intel Xeon).", "ωB97M-V single point, 2 runs (149 atoms): 1,110 to 3,210 s each on 16 vCPUs (AMD EPYC, Intel Xeon).", "r²SCAN+rVV10 single point (149 atoms): 211 s on 16 vCPUs (Intel Xeon).", "rev-vdW-DF2 single point (149 atoms): 192 s on 16 vCPUs (Intel Xeon).", "RPBE single point (149 atoms): 189 s on 16 vCPUs (Intel Xeon)."]}